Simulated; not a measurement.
{"material": "amorphous SiO₂/largely crystalline HfO₂ with an oxide layer of 75% Ti and 25% Sn", "family": "dipole layers between amorphous silica and largely crystalline hafnia", "design": {"dopant": "Sn", "codopant": "Ti", "share": 75}, "added_cations_1e14_per_cm2": {"Sn": 1.81, "Ti": 5.44}, "method": "Learned potentials made this structure. NEP89 quenched the two films, and PET-MAD relaxed them, and then, with every mass set to 25 u, melted the middle of the stack at 5000 K, held it at 3200 K for 4.5 ps, cooled it to 1400 K in 9 ps and then to 100 K, and relaxed it. r²SCAN at 500 eV (PAW, Γ point, dipole correction) then relaxed it for up to 12 steps, towards 0.12 eV/Å. Atoms tagged 0 stayed where the potentials put them, and those tagged 2 moved as one body. The undoped stacks' and crystalline oxides' values were calculated beforehand in the DFT code, with the same PAW files. A threshold shift is the vacuum step of a blank, which is the same stack with a layer of HfO₂, less this stack's.", "check_against_measurements": "This method missed its check: for six elements, differences between mean shifts were 0.32 V off, where 0.25 was allowed and predicting no change gives 0.44. That supports a large change's direction, and not its size. The other quantities are unchecked. No measured shift was compared for Sn. Measured with Ti alone, in other stacks: about +0.25 V for 1 nm of its oxide (Maeng et al., Applied Physics Letters 96, 082905, 2010).", "limits": "There is no silicon channel, gate metal or fixed charge, and the layer was put at the interface by hand. The potentials have no explicit long-range electrostatics. PET-MAD's energies favour large dipoles more than r²SCAN's do, so it probably exaggerates differences between layers. The slab's free faces can set its gap. The melt's height is fixed by an assumed volume for each oxide, which the added thickness mostly repeats.", "note": "This is one small glass. Its step scatters from glass to glass by 0.6 to 1.2 V, depending on the layer, so only the mean of many is a prediction. A state's shares are as the DFT code divides it among the atoms, and another division would give other shares.", "zero_of_the_shifts": "The blank only adds HfO₂ to HfO₂, which should shift nothing, yet its vacuum step lies 0.26 ± 0.05 V from that of the stack with no layer, for an unknown cause. So the zero of these shifts is unsure by about that much, and those from the blank were mostly more negative than the measured ones. This layer's mean shift is negative from the blank and positive from the stack with no layer, so the calculation doesn't show which way it moves a threshold.", "threshold_shift_of_all_cells_V": {"mean": -0.15, "standard_error": 0.065, "cells": 123, "mean_from_the_stack_with_no_layer": 0.126}, "r2SCAN": {"vacuum_step_hafnia_less_silica_eV": -2.002, "slab_gap_eV": 3.055, "highest_filled_state_shares": {"O": 0.96, "Si": 0.01, "Hf": 0.02, "Sn": 0.0, "Ti": 0.01}, "lowest_empty_state_shares": {"O": 0.39, "Si": 0.02, "Hf": 0.03, "Sn": 0.25, "Ti": 0.31}, "threshold_shift_V": 0.899, "largest_force_left_eV_per_angstrom": 0.086, "dopants": {"Sn": {"effective_coordination_number": 4.4, "oxygen_bond_angstrom": 1.989, "share_of_its_oxygens_on_Si": 0.44, "share_of_its_oxygens_on_Hf": 0.11}, "Ti": {"effective_coordination_number": 4.75, "oxygen_bond_angstrom": 1.882, "share_of_its_oxygens_on_Si": 0.42, "share_of_its_oxygens_on_Hf": 0.38}}, "Si_O_Si_bridges": 40, "oxygens_on_one_Si": 16, "O_O_bonds": 0}, "structure_from_the_learned_potentials": {"cell_angstrom": [10.5, 10.5, 29.0], "elements": "O Si O Si O O Si Si O Si O Si O O O O Si O O O O Si Si O O O Si O O O O O Si O O O O Si O O O O Si O O Si Si Si O O O Si O O Si O O O O O O Si Si O O O O O Si Si Si Si O O O O O Hf O Hf O Hf O O O O Hf O O O Hf O O O Hf Hf O O O O O Hf O O O Hf O O O O O Hf Hf Hf Hf Hf Hf O O Hf O O O O Hf Hf O Hf O O Hf O Hf O O O O Hf Hf Hf O O O O O O O O O O Sn Ti O Sn O Ti Ti Ti O O O O Ti Ti O O O O", "tags": "110001111000001110101000011001101010100010010100000011001001111111111100121211121111221212211211111221221222122112122122212212122222111122121211111111111111111111111111", "positions_angstrom": [[4.605, 8.849, 15.155], [6.69, 2.323, 11.214], [5.775, 4.204, 5.551], [0.482, 7.724, 6.194], [7.397, 4.171, 7.561], [2.67, 3.674, 9.994], [5.765, 10.211, 10.973], [0.359, 7.016, 16.187], [5.523, 1.231, 11.502], [7.151, 4.893, 6.114], [1.87, 5.605, 8.43], [2.647, 4.184, 8.44], [4.549, 8.046, 6.452], [10.038, 4.964, 7.426], [6.854, 2.71, 9.644], [6.064, 5.593, 10.698], [5.767, 6.928, 9.899], [0.224, 9.252, 5.65], [7.188, 7.784, 9.888], [6.677, 8.81, 7.565], [5.747, 9.066, 12.181], [1.114, 0.074, 6.103], [10.056, 5.0, 5.795], [2.691, 8.866, 8.355], [0.391, 0.531, 7.471], [0.536, 4.125, 11.558], [2.026, 3.373, 11.469], [0.072, 7.45, 7.77], [1.223, 1.496, 5.321], [10.106, 5.92, 9.881], [9.508, 9.674, 11.178], [8.544, 4.627, 5.29], [3.464, 8.955, 9.8], [0.797, 4.043, 5.314], [2.143, 1.717, 11.654], [3.434, 2.932, 5.606], [7.066, 10.241, 9.959], [5.918, 7.465, 7.083], [4.088, 4.281, 7.705], [10.306, 6.548, 5.312], [4.267, 1.369, 15.837], [8.363, 1.619, 7.656], [0.286, 5.98, 8.45], [10.251, 1.39, 12.504], [2.669, 10.062, 6.156], [7.382, 4.37, 17.123], [9.507, 0.617, 8.278], [7.537, 9.067, 8.911], [5.611, 6.534, 8.376], [2.092, 7.518, 6.142], [8.942, 9.605, 8.383], [4.738, 3.371, 6.508], [7.998, 1.519, 11.666], [9.851, 1.245, 9.757], [7.131, 2.637, 8.045], [1.788, 3.089, 7.568], [7.793, 8.817, 17.272], [5.706, 2.26, 7.279], [6.842, 6.506, 6.146], [6.477, 6.269, 13.091], [4.635, 10.046, 9.802], [9.386, 0.837, 11.26], [6.921, 5.164, 12.004], [0.932, 5.714, 15.218], [2.847, 4.136, 12.636], [1.131, 9.823, 12.946], [4.288, 7.595, 10.26], [2.43, 9.561, 10.902], [2.353, 0.151, 12.14], [10.074, 5.455, 11.432], [1.808, 2.898, 5.93], [3.081, 8.616, 6.79], [6.943, 5.954, 17.314], [2.14, 9.078, 23.706], [8.982, 0.202, 20.059], [5.64, 9.076, 23.702], [8.721, 7.917, 19.609], [0.462, 0.959, 19.542], [6.472, 3.608, 12.18], [3.891, 2.678, 23.268], [8.832, 4.407, 16.354], [3.828, 6.226, 19.149], [3.952, 1.464, 18.458], [1.942, 5.56, 19.993], [3.893, 4.148, 21.877], [7.392, 4.147, 21.886], [2.778, 2.584, 17.113], [2.149, 6.635, 23.65], [6.809, 7.927, 14.994], [0.39, 4.151, 21.889], [7.39, 2.674, 23.272], [1.195, 1.241, 17.702], [5.506, 9.805, 17.588], [9.14, 6.634, 23.657], [3.852, 9.834, 19.02], [0.504, 4.209, 19.329], [5.633, 10.26, 20.099], [6.156, 7.785, 19.01], [9.694, 2.678, 19.561], [2.144, 3.826, 23.698], [7.394, 1.422, 21.686], [3.931, 2.768, 19.932], [3.899, 6.676, 21.692], [0.383, 1.425, 21.691], [9.413, 7.422, 15.669], [5.643, 5.265, 22.174], [0.388, 9.396, 21.892], [7.393, 6.674, 21.695], [5.822, 2.788, 20.167], [3.889, 9.396, 21.885], [9.138, 3.825, 23.706], [7.676, 2.265, 19.752], [0.151, 7.491, 19.557], [3.892, 7.927, 23.279], [6.18, 1.131, 16.587], [0.39, 7.93, 23.285], [9.14, 5.266, 22.182], [9.228, 9.336, 13.75], [5.642, 1.382, 23.638], [7.391, 7.926, 23.282], [3.889, 1.421, 21.686], [2.978, 9.848, 17.141], [7.393, 9.394, 21.888], [5.642, 6.632, 23.651], [5.78, 7.884, 16.825], [0.389, 2.678, 23.276], [4.265, 6.7, 17.299], [5.641, 0.01, 22.169], [0.392, 6.677, 21.7], [9.138, 9.077, 23.71], [2.139, 0.013, 22.175], [5.638, 3.824, 23.698], [7.379, 6.194, 19.42], [1.734, 0.465, 15.265], [10.448, 2.62, 14.912], [6.492, 3.166, 16.542], [2.139, 1.386, 23.643], [9.139, 0.014, 22.176], [7.33, 9.532, 19.123], [2.144, 5.267, 22.176], [7.635, 4.112, 18.731], [9.137, 1.383, 23.649], [3.045, 8.039, 19.382], [5.556, 5.499, 20.061], [0.434, 9.322, 18.629], [2.228, 0.095, 20.115], [7.35, 1.031, 18.267], [1.37, 8.232, 16.016], [0.007, 6.803, 12.266], [7.288, 0.187, 15.359], [10.444, 0.667, 14.317], [8.356, 9.028, 15.554], [9.442, 5.51, 20.009], [2.848, 5.215, 14.27], [9.885, 10.261, 16.028], [1.138, 9.874, 16.934], [10.235, 8.658, 12.458], [3.509, 10.348, 15.128], [8.544, 5.109, 11.832], [0.911, 3.773, 17.407], [0.334, 6.531, 17.797], [1.765, 2.745, 19.877], [0.0, 4.059, 15.844], [5.515, 7.794, 13.612], [2.83, 3.757, 15.517], [3.507, 0.092, 13.269], [3.932, 6.727, 13.804], [3.574, 4.057, 18.377]]}, "structure_after_r2SCAN": {"cell_angstrom": [10.5, 10.5, 29.0], "elements": "O Si O Si O O Si Si O Si O Si O O O O Si O O O O Si Si O O O Si O O O O O Si O O O O Si O O O O Si O O Si Si Si O O O Si O O Si O O O O O O Si Si O O O O O Si Si Si Si O O O O O Hf O Hf O Hf O O O O Hf O O O Hf O O O Hf Hf O O O O O Hf O O O Hf O O O O O Hf Hf Hf Hf Hf Hf O O Hf O O O O Hf Hf O Hf O O Hf O Hf O O O O Hf Hf Hf O O O O O O O O O O Sn Ti O Sn O Ti Ti Ti O O O O Ti Ti O O O O", "tags": "110001111000001110101000011001101010100010010100000011001001111111111100121211121111221212211211111221221222122112122122212212122222111122121211111111111111111111111111", "positions_angstrom": [[4.962, 8.939, 15.034], [6.767, 2.354, 11.215], [5.775, 4.204, 5.551], [0.482, 7.724, 6.194], [7.397, 4.171, 7.561], [2.719, 3.674, 9.978], [5.801, 10.276, 10.932], [0.753, 7.16, 16.08], [5.566, 1.292, 11.463], [7.151, 4.893, 6.114], [1.87, 5.605, 8.43], [2.647, 4.184, 8.44], [4.549, 8.046, 6.452], [10.038, 4.964, 7.426], [6.908, 2.746, 9.649], [6.118, 5.642, 10.761], [5.797, 6.933, 9.898], [0.224, 9.252, 5.65], [7.215, 7.788, 9.88], [6.677, 8.81, 7.565], [5.893, 9.114, 12.11], [1.114, 0.074, 6.103], [10.056, 5.0, 5.795], [2.691, 8.866, 8.355], [0.391, 0.531, 7.471], [0.633, 4.174, 11.579], [2.114, 3.42, 11.466], [0.072, 7.45, 7.77], [1.223, 1.496, 5.321], [10.122, 5.924, 9.883], [9.656, 9.728, 11.111], [8.544, 4.627, 5.29], [3.49, 8.964, 9.781], [0.797, 4.043, 5.314], [2.257, 1.766, 11.686], [3.434, 2.932, 5.606], [7.073, 10.274, 9.905], [5.918, 7.465, 7.083], [4.088, 4.281, 7.705], [10.306, 6.548, 5.312], [4.661, 1.508, 15.638], [8.363, 1.619, 7.656], [0.286, 5.98, 8.45], [10.309, 1.503, 12.446], [2.669, 10.062, 6.156], [7.761, 4.562, 16.964], [9.507, 0.617, 8.278], [7.537, 9.067, 8.911], [5.611, 6.534, 8.376], [2.092, 7.518, 6.142], [8.942, 9.605, 8.383], [4.738, 3.371, 6.508], [8.032, 1.471, 11.654], [9.871, 1.301, 9.724], [7.131, 2.637, 8.045], [1.788, 3.089, 7.568], [8.193, 8.974, 17.141], [5.706, 2.26, 7.279], [6.842, 6.506, 6.146], [6.593, 6.256, 13.182], [4.63, 10.091, 9.808], [9.456, 0.878, 11.232], [7.018, 5.2, 12.042], [1.302, 5.855, 15.102], [2.992, 4.203, 12.576], [1.285, 9.961, 12.944], [4.328, 7.624, 10.254], [2.443, 9.557, 10.882], [2.517, 0.191, 12.088], [10.165, 5.496, 11.439], [1.808, 2.898, 5.93], [3.081, 8.616, 6.79], [7.353, 6.148, 17.157], [2.61, 9.311, 23.535], [9.434, 0.438, 19.885], [6.11, 9.309, 23.531], [9.186, 8.132, 19.462], [0.923, 1.187, 19.366], [6.596, 3.632, 12.197], [4.361, 2.911, 23.097], [9.197, 4.549, 16.165], [4.286, 6.429, 19.009], [4.439, 1.686, 18.252], [2.38, 5.8, 19.836], [4.363, 4.381, 21.706], [7.863, 4.38, 21.715], [3.207, 2.814, 16.975], [2.619, 6.868, 23.479], [7.178, 8.078, 14.856], [0.86, 4.384, 21.718], [7.86, 2.907, 23.102], [1.621, 1.43, 17.525], [5.916, 9.996, 17.426], [9.61, 6.867, 23.486], [4.292, 10.036, 18.846], [0.958, 4.444, 19.134], [6.082, 10.472, 19.931], [6.595, 7.987, 18.872], [10.162, 2.91, 19.381], [2.614, 4.06, 23.527], [7.864, 1.655, 21.515], [4.419, 2.955, 19.76], [4.369, 6.909, 21.521], [0.853, 1.658, 21.52], [9.804, 7.55, 15.576], [6.113, 5.498, 22.003], [0.858, 9.629, 21.721], [7.863, 6.907, 21.524], [6.304, 3.014, 20.005], [4.359, 9.629, 21.714], [9.608, 4.058, 23.535], [8.148, 2.463, 19.563], [0.615, 7.693, 19.421], [4.362, 8.16, 23.108], [6.569, 1.316, 16.43], [0.86, 8.163, 23.114], [9.61, 5.499, 22.011], [9.428, 9.362, 13.614], [6.112, 1.615, 23.467], [7.861, 8.159, 23.111], [4.359, 1.654, 21.515], [3.388, 10.028, 16.976], [7.863, 9.627, 21.717], [6.112, 6.865, 23.48], [6.191, 8.061, 16.694], [0.859, 2.911, 23.105], [4.686, 6.879, 17.156], [6.112, 0.243, 21.998], [0.863, 6.91, 21.529], [9.608, 9.31, 23.539], [2.609, 0.246, 22.004], [6.108, 4.057, 23.528], [7.839, 6.401, 19.254], [2.109, 0.611, 15.127], [10.954, 2.773, 14.748], [6.85, 3.367, 16.406], [2.609, 1.619, 23.472], [9.609, 0.247, 22.005], [7.785, 9.731, 18.962], [2.614, 5.5, 22.005], [8.096, 4.316, 18.556], [9.607, 1.616, 23.478], [3.482, 8.25, 19.22], [6.03, 5.706, 19.901], [0.879, 9.52, 18.497], [2.705, 0.345, 19.943], [7.777, 1.225, 18.096], [1.774, 8.37, 15.928], [0.165, 6.849, 12.225], [7.693, 0.36, 15.235], [10.774, 0.824, 14.212], [8.692, 9.121, 15.388], [9.896, 5.723, 19.858], [3.163, 5.376, 14.12], [10.278, 10.373, 15.871], [1.535, 10.042, 16.778], [10.441, 8.715, 12.352], [3.872, 10.487, 15.002], [8.639, 5.171, 11.861], [1.347, 3.959, 17.211], [0.755, 6.655, 17.682], [2.232, 2.973, 19.647], [0.366, 4.216, 15.686], [5.715, 7.907, 13.537], [3.415, 3.995, 15.423], [3.748, 0.07, 13.118], [4.054, 6.973, 13.558], [4.025, 4.294, 18.263]]}, "run_times": ["melt and quench of 2 cells with the learned potential PET-MAD, 64 runs (168 atoms): 2,200 to 5,316 s each on 4 vCPUs (AMD EPYC, Intel Xeon).", "r²SCAN relaxation, 128 runs (168 atoms): 105 to 1,274 s each on 16 vCPUs (AMD EPYC, Intel Xeon).", "HSE06 single point, 4 runs (168 atoms): 670 to 1,073 s each on 16 vCPUs (AMD EPYC, Intel Xeon)."]}